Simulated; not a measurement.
{"material": "amorphous Zr₀.₇Lu₀.₃O₁.₈₅ on GaN", "family": "amorphous insulators on GaN and silicon carbide", "design": {"channel": "GaN", "host": "Zr", "guest": "Lu", "share": 0.3, "nitrogen": 0}, "what": "one cell of amorphous Zr₀.₇Lu₀.₃O₁.₈₅", "formula": "Lu10Zr24O63", "method": "Quenched from the melt with the learned potential PET-MAD, which also gave the vibrations, and relaxed with its cell in r²SCAN (our DFT code). The gap with vibrations is from one snapshot, so its difference from the gap at rest is noisy. A gap is at Γ. It passes over one filled level for every 20 anions, and up to as many empty ones that are spread over fewer than ten atoms. The optical permittivity is from r²SCAN in VASP.", "check_against_measurements": {"summary": "Barriers for holes were compared with 18 photoemission values from three groups, mostly of simple oxides on GaN. A change of insulator within one group's values was 0.63 eV off, against 1.03 eV for predicting no change, but among the metal oxides alone it was hardly better than predicting no change. Barriers for electrons failed the same check (1.6 eV off, no better than no change), and oxynitrides, the interface's own dipole and the other properties are unchecked.", "properties": {"barrier for holes": {"bar": "missed, with an error in a change of 0.63 eV, where 0.5 was allowed and predicting no change gives 1.03", "least_change_taken_as_resolved": "0.65 eV"}}, "failed": {"barrier for electrons": "an error in a change of 1.63 eV, against a bar of 0.50 and 1.60 for predicting no change"}}, "known_limit": "Against 12 measured cases on GaN and SiC, ten of this method's conduction edges were within about 0.8 eV, as often high as low. MgO's was about 3 eV too low, and that of an oxide of Al and Ti 1.5 eV too high. So a change in the barrier for electrons between insulators was no better than predicting none.", "caveats": ["By our own rule, a cell is partly crystallised if its cations' strongest Bragg peak is over half a perfect crystal's. Glassy ones have 0.15 to 0.4 of it, and some lie between.", "The hybrid's gaps of these glasses can miss those of real films by about 2 eV either way. Silica's is 9.9 eV against a measured 8.9 (Afanas'ev and Stesmans, 2000), and MgO's barriers on GaN are 2.3 eV for holes and 0.1 for electrons, against a measured 1.2 and 2.8 (Supardan and colleagues, 2019)."], "quench_ps": 13.8, "partly_crystallised": false, "density_g_cm3": 6.466, "optical_permittivity_zz": 4.322, "gap_ev": {"r2scan": 4.277, "hse06": 5.382, "dielectric_dependent_pbe0": 5.969, "dielectric_dependent_pbe0_with_vibrations": 5.646}, "cations": {"Lu": {"anions_around": 6.7, "median_bond_angstrom": 2.277}, "Zr": {"anions_around": 6.458, "median_bond_angstrom": 2.119}}, "largest_force_left_ev_angstrom": 0.053, "structure_from_learned_potential": {"lattice_angstrom": [[10.816, 0.0, 0.0], [0.0, 10.816, 0.0], [0.0, 0.0, 10.816]], "sites_fractional": [["O", 0.7337, 0.4587, 0.5545], ["Lu", 0.677, 0.3954, 0.7433], ["O", 0.8536, 0.4446, 0.0868], ["O", 0.6505, 0.5799, 0.2171], ["Zr", 0.4632, 0.5067, 0.2403], ["O", 0.3166, 0.5099, 0.85], ["O", 0.5531, 0.1164, 0.0768], ["Zr", 0.711, 0.5864, 0.3979], ["O", 0.8021, 0.0093, 0.3108], ["O", 0.4434, 0.6881, 0.262], ["O", 0.5998, 0.3869, 0.3437], ["O", 0.5024, 0.3313, 0.8357], ["O", 0.7502, 0.7455, 0.5057], ["O", 0.9876, 0.619, 0.6366], ["Lu", 0.3468, 0.6669, 0.4481], ["Zr", 0.5635, 0.2262, 0.2268], ["O", 0.2716, 0.5869, 0.6207], ["O", 0.9496, 0.8408, 0.9746], ["Zr", 0.8418, 0.1175, 0.7162], ["O", 0.7802, 0.4963, 0.8735], ["O", 0.0346, 0.2173, 0.2834], ["O", 0.7041, 0.7052, 0.012], ["Zr", 0.8718, 0.8798, 0.1805], ["Zr", 0.076, 0.9377, 0.8507], ["Zr", 0.1242, 0.613, 0.1615], ["O", 0.9807, 0.1319, 0.8421], ["O", 0.2929, 0.2821, 0.7153], ["O", 0.4421, 0.8475, 0.038], ["O", 0.0707, 0.4112, 0.8268], ["O", 0.9269, 0.9075, 0.7406], ["O", 0.45, 0.7757, 0.7607], ["O", 0.491, 0.5833, 0.0241], ["Zr", 0.9137, 0.3556, 0.9138], ["Lu", 0.3811, 0.0363, 0.3769], ["O", 0.5421, 0.6253, 0.4871], ["O", 0.5883, 0.1312, 0.397], ["Zr", 0.1496, 0.8664, 0.3409], ["O", 0.736, 0.0146, 0.8498], ["O", 0.7549, 0.2508, 0.9052], ["Zr", 0.0788, 0.1051, 0.134], ["Zr", 0.5724, 0.7822, 0.1595], ["O", 0.7308, 0.7858, 0.2834], ["O", 0.0179, 0.978, 0.2628], ["O", 0.3021, 0.463, 0.1452], ["O", 0.9105, 0.0522, 0.0803], ["Zr", 0.6703, 0.9245, 0.4184], ["Zr", 0.9446, 0.076, 0.4222], ["O", 0.4185, 0.042, 0.8267], ["O", 0.1754, 0.6521, 0.9897], ["O", 0.1299, 0.3411, 0.5012], ["Zr", 0.6853, 0.525, 0.0324], ["Lu", 0.9436, 0.4192, 0.5551], ["Zr", 0.3907, 0.4574, 0.6773], ["O", 0.7136, 0.9191, 0.0711], ["O", 0.2907, 0.8609, 0.4721], ["Zr", 0.5888, 0.7216, 0.6483], ["O", 0.8683, 0.3186, 0.7102], ["Lu", 0.3671, 0.7046, 0.9259], ["Zr", 0.3937, 0.398, 0.9835], ["O", 0.5291, 0.9242, 0.2865], ["Lu", 0.217, 0.3478, 0.3157], ["O", 0.0686, 0.452, 0.2294], ["Zr", 0.9058, 0.7828, 0.6034], ["Lu", 0.3389, 0.9157, 0.6738], ["O", 0.539, 0.8865, 0.5572], ["Zr", 0.4703, 0.1793, 0.7175], ["Lu", 0.1384, 0.5959, 0.78], ["O", 0.3501, 0.4758, 0.3855], ["Lu", 0.3764, 0.0342, 0.0298], ["Zr", 0.9014, 0.3513, 0.2464], ["Zr", 0.1817, 0.1738, 0.5804], ["O", 0.5454, 0.5504, 0.7279], ["O", 0.3768, 0.2164, 0.2758], ["O", 0.7996, 0.0088, 0.5476], ["O", 0.3728, 0.0977, 0.5729], ["Zr", 0.7841, 0.8405, 0.8966], ["O", 0.8456, 0.2595, 0.4289], ["O", 0.5452, 0.3775, 0.103], ["Zr", 0.6617, 0.281, 0.4883], ["O", 0.0376, 0.2658, 0.0376], ["O", 0.3092, 0.2366, 0.9994], ["O", 0.1678, 0.0718, 0.4298], ["O", 0.75, 0.7438, 0.7408], ["Lu", 0.1624, 0.2217, 0.868], ["O", 0.1731, 0.0349, 0.9821], ["O", 0.6604, 0.1915, 0.6663], ["O", 0.7528, 0.2331, 0.1787], ["O", 0.0073, 0.8719, 0.4743], ["O", 0.2539, 0.9821, 0.2164], ["O", 0.2069, 0.6897, 0.3087], ["O", 0.0032, 0.7469, 0.2096], ["Zr", 0.737, 0.1106, 0.0252], ["O", 0.9946, 0.1408, 0.5926], ["O", 0.8727, 0.4968, 0.3669], ["O", 0.5026, 0.3366, 0.5858], ["O", 0.1935, 0.804, 0.7899], ["O", 0.1812, 0.0486, 0.7296]]}, "structure_after_r2scan": {"lattice_angstrom": [[10.837, 0.071, 0.286], [0.071, 10.663, 0.222], [0.286, 0.222, 11.008]], "sites_fractional": [["O", 0.7306, 0.4571, 0.5516], ["Lu", 0.6811, 0.3926, 0.747], ["O", 0.8518, 0.4441, 0.0825], ["O", 0.6423, 0.5865, 0.2116], ["Zr", 0.4586, 0.5004, 0.2365], ["O", 0.3129, 0.5108, 0.8569], ["O", 0.5584, 0.1156, 0.081], ["Zr", 0.7068, 0.5947, 0.3882], ["O", 0.8097, 0.0028, 0.3123], ["O", 0.4317, 0.6847, 0.2569], ["O", 0.6012, 0.3872, 0.3389], ["O", 0.4952, 0.3245, 0.8312], ["O", 0.7535, 0.7423, 0.5056], ["O", 0.9855, 0.6253, 0.6332], ["Lu", 0.3422, 0.6621, 0.4431], ["Zr", 0.577, 0.2229, 0.2272], ["O", 0.2731, 0.5841, 0.6219], ["O", 0.9433, 0.8295, 0.9706], ["Zr", 0.8476, 0.1192, 0.7151], ["O", 0.7775, 0.499, 0.8708], ["O", 0.0325, 0.2064, 0.2799], ["O", 0.6847, 0.7078, 0.0035], ["Zr", 0.8748, 0.8713, 0.1784], ["Zr", 0.0714, 0.9349, 0.8566], ["Zr", 0.1212, 0.6188, 0.1753], ["O", 0.9785, 0.1398, 0.8411], ["O", 0.2888, 0.2838, 0.7129], ["O", 0.4472, 0.8487, 0.0415], ["O", 0.0712, 0.4149, 0.8272], ["O", 0.9295, 0.9108, 0.7428], ["O", 0.4463, 0.772, 0.762], ["O", 0.4853, 0.5734, 0.0208], ["Zr", 0.9128, 0.356, 0.9116], ["Lu", 0.3985, 0.0468, 0.3901], ["O", 0.5378, 0.6345, 0.4853], ["O", 0.5949, 0.1291, 0.4018], ["Zr", 0.1718, 0.892, 0.3516], ["O", 0.7379, 0.017, 0.8547], ["O", 0.7517, 0.2543, 0.9038], ["Zr", 0.0806, 0.1014, 0.1294], ["Zr", 0.5713, 0.7865, 0.1644], ["O", 0.7259, 0.7797, 0.2879], ["O", 0.0265, 0.9597, 0.2559], ["O", 0.3045, 0.4488, 0.1492], ["O", 0.918, 0.0426, 0.0753], ["Zr", 0.6725, 0.9226, 0.4197], ["Zr", 0.9427, 0.0723, 0.4186], ["O", 0.4132, 0.0403, 0.8276], ["O", 0.1857, 0.6693, 0.0127], ["O", 0.121, 0.3432, 0.5004], ["Zr", 0.6841, 0.5242, 0.0325], ["Lu", 0.9408, 0.4339, 0.5482], ["Zr", 0.394, 0.4569, 0.6869], ["O", 0.7187, 0.915, 0.0773], ["O", 0.3024, 0.8637, 0.4803], ["Zr", 0.5884, 0.7225, 0.6476], ["O", 0.8746, 0.3231, 0.705], ["Lu", 0.3679, 0.708, 0.9356], ["Zr", 0.3946, 0.3957, 0.9873], ["O", 0.532, 0.9244, 0.2929], ["Lu", 0.2165, 0.3335, 0.3158], ["O", 0.0712, 0.444, 0.2318], ["Zr", 0.9002, 0.7968, 0.6025], ["Lu", 0.3373, 0.9143, 0.677], ["O", 0.5405, 0.8944, 0.5623], ["Zr", 0.4721, 0.1762, 0.7145], ["Lu", 0.1375, 0.6005, 0.7689], ["O", 0.3388, 0.4733, 0.3811], ["Lu", 0.3797, 0.0379, 0.0336], ["Zr", 0.9041, 0.3514, 0.2415], ["Zr", 0.1788, 0.177, 0.5826], ["O", 0.549, 0.5475, 0.7257], ["O", 0.3917, 0.223, 0.2816], ["O", 0.8018, 0.9947, 0.5496], ["O", 0.3731, 0.1014, 0.5777], ["Zr", 0.7806, 0.8374, 0.8954], ["O", 0.8426, 0.2545, 0.4226], ["O", 0.5513, 0.3741, 0.101], ["Zr", 0.661, 0.2877, 0.487], ["O", 0.0306, 0.264, 0.0362], ["O", 0.2989, 0.235, 0.0048], ["O", 0.1874, 0.0895, 0.4257], ["O", 0.7434, 0.7565, 0.7374], ["Lu", 0.1654, 0.2217, 0.8676], ["O", 0.1739, 0.0257, 0.9796], ["O", 0.6651, 0.1925, 0.6652], ["O", 0.7615, 0.2256, 0.1736], ["O", 0.0186, 0.8852, 0.4786], ["O", 0.264, 0.0001, 0.213], ["O", 0.189, 0.7091, 0.3181], ["O", 0.9663, 0.7104, 0.1938], ["Zr", 0.744, 0.1071, 0.0237], ["O", 0.9938, 0.1309, 0.5854], ["O", 0.8654, 0.4968, 0.3581], ["O", 0.4989, 0.3376, 0.5841], ["O", 0.1872, 0.801, 0.7891], ["O", 0.1778, 0.0504, 0.7311]]}, "run_times": ["r²SCAN and HSE06 on the channel's crystal in our DFT code (4 atoms): 11 s on 16 vCPUs (Intel Xeon).", "melt, quench and vibrations of the glass with PET-MAD, 6 runs (97 atoms): 1,936 to 2,027 s each on 4 vCPUs (AMD EPYC).", "r²SCAN relaxation of the glass in our DFT code, 6 runs (97 atoms): 131 to 505 s each on 16 vCPUs (AMD EPYC, Intel Xeon).", "levels of the glass in our DFT code, once with HSE06 and twice with dielectric-dependent PBE0, 6 runs (97 atoms): 249 to 552 s each on 16 vCPUs (AMD EPYC, Intel Xeon).", "melt and quench of the insulator on the channel with PET-MAD, 10 runs (291 atoms): 719 to 1,577 s each on 16 vCPUs (AMD EPYC, Intel Xeon).", "r²SCAN relaxation of the stack in our DFT code, 10 runs (381 atoms): 461 to 874 s each on 16 vCPUs (AMD EPYC, Intel Xeon)."]}